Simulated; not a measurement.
{"formula": "Cs2CuI2Br4", "space_group": "I4/mmm", "property": "electric field gradients and quadrupole couplings", "method": {"name": "r²SCAN+rVV10", "program": "dft", "known_error": "In our tests on 74 crystals, none a known magnet or with a U, 83 quadrupole couplings lay typically 10% from the measured ones, but small ones can be far off, and in four salts with nearly degenerate d orbitals Fe's Mössbauer splittings were mostly 1.6 to 3 times too large."}, "notes": ["The gradients are for atoms at rest. Vzz is the tensor's principal value of largest size. A coupling is the size of eQVzz/h, for the isotope's tabulated quadrupole moment Q (Stone, IAEA, INDC(NDS)-0833, 2021).", "Spin–orbit coupling is left out, which can move the gradients at and beside I. In our tests it moved some heavy elements' by next to nothing, and Bi's in Bi₂Se₃ by over half.", "The gradients are those of the magnetic state, whose order, uneven filling of the orbitals or slight distortion can give a site a gradient or an asymmetry that the structure's symmetry forbids. Where it makes a site's atoms differ, the largest is given. An NQR line leaves out the hyperfine field of that order, which would split it.", "The remaining notes are on the crystal's structure and ground state.", "Without a U, the gap in r²SCAN+rVV10 of a compound with moments on an open d shell can be several times too narrow.", "r²SCAN+rVV10 can choose the wrong magnetic order, or give one to a crystal that really has none."], "caution": "The crystal's structure or ground state is in some doubt; see the notes after the results.", "structure": {"cell": {"a": 8.416, "c": 8.998}, "sites": [["Cs", "4d", 0, 0.5, 0.25], ["Cu", "2a", 0, 0, 0], ["I", "4e", 0, 0, 0.3473], ["Br", "8h", 0.2029, 0.2029, 0]], "relaxed_in": "r²SCAN+rVV10", "starting_structure": "a calculated one from the Alexandria database"}, "values": {"sites": {"Cs": {"Vzz_1e21_V_per_m2": 2.67, "asymmetry": 0.0, "isotope": "133Cs", "quadrupole_coupling_size_MHz": 0.221, "highest_NQR_line_MHz": 0.047}, "Cu": {"Vzz_1e21_V_per_m2": -0.52, "asymmetry": 0.0, "Vzz_axis": "along c", "isotope": "63Cu", "quadrupole_coupling_size_MHz": 2.79, "highest_NQR_line_MHz": 1.39}, "I": {"Vzz_1e21_V_per_m2": 136, "asymmetry": 0.0, "isotope": "127I", "quadrupole_coupling_size_MHz": 2254, "highest_NQR_line_MHz": 676}, "Br": {"Vzz_1e21_V_per_m2": 28.5, "asymmetry": 0.24, "isotope": "79Br", "quadrupole_coupling_size_MHz": 213, "highest_NQR_line_MHz": 107}}}, "ground_state": {"method": "r²SCAN+rVV10", "program": "dft", "energy_above_hull_meV_per_atom": 45, "magnetic_order": "ferromagnetic", "kind_of_order_is_decided_in_this_method": false}, "notes_on_the_results": {"notes": ["By Löwdin's projections, Cu's d orbitals hold 9.51 electrons, and dxy + dx²−y² − (dxz + dyz)/2 − dz² is −0.30, with z along the axis of Vzz. These counts move charge from anions to cations, so they compare only between sites with like neighbours, and to about 0.03 electron. A positive imbalance makes Vzz more positive, but uneven p orbitals, which aren't counted, often outweigh it.", "The remaining notes are on the crystal's structure and ground state.", "The crystal's relaxation began in space group P-1 with 9 atoms in the primitive cell, and ended within 0.03 Å of the higher symmetry of space group I4/mmm.", "The magnetic order is undecided, since the lowest states are too close to rank with confidence. The spins lie 7.5 Å or more apart and hardly couple, so they would be paramagnetic at all but the lowest temperatures."]}, "run_times": {"this_property": ["r²SCAN+rVV10 single point with electric field gradients (9 atoms, 150 k-points, spin-polarised): 54 s on 16 vCPUs (Intel Xeon).", "r²SCAN+rVV10 single point (9 atoms, 150 k-points, spin-polarised): 77 s on 16 vCPUs (Intel Xeon).", "Together these used 35 vCPU-minutes."]}}